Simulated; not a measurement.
{"formula": "Na3Li3CoCl8", "space_group": "R-3m", "property": "refractive index and optical absorption", "method": {"name": "r²SCAN+U by independent particles, moved to HSE06's gap, without excitons, local fields, phonons or spin–orbit coupling", "program": "dft", "known_error": "We have no test on magnets, and in our tests on 54 other crystals with direct gaps over 1.2 eV, it missed the refractive index measured below the gap by 3% on average."}, "notes": ["In a magnet one shift for all transitions is crude, and those within an ion's own shell, which colour many such crystals, are missing.", "The onsets share the error of HSE06's gap. In our tests on 44 magnetic insulators of 3d metals, HSE06 missed the measured gap, mostly an edge of absorption, by 0.7 eV on average, and was usually too wide.", "The remaining notes are on the crystal's structure and ground state.", "In our tests on five chlorides and bromides, the gap in r²SCAN with a U was up to 1.5 eV too narrow.", "r²SCAN+U can choose the wrong magnetic order, or give one to a crystal that really has none."], "caution": "Some of these results are doubtful; see the notes after them.", "structure": {"cell": {"a": 7.454, "c": 18.971}, "sites": [["Na", "9d", 0.5, 0, 0.5], ["Li", "9e", 0.5, 0, 0], ["Co", "3a", 0, 0, 0], ["Cl", "6c", 0, 0, 0.2568], ["Cl", "18h", 0.1599, 0.8401, 0.0725]], "relaxed_in": "r²SCAN+U (U = 2.3 eV on Co)", "starting_structure": "a calculated one from the Alexandria database"}, "values": {"refractive_index_at_long_wavelengths": 1.66, "electronic_permittivity": 2.75, "refractive_index_at_589_nm": 1.68, "refractive_index_at_589_nm_by_polarisation": {"across c": 1.68, "along c": 1.67}, "birefringence_at_long_wavelengths": 0.004, "birefringence_at_589_nm": 0.004, "abbe_number": 48, "onset_of_direct_absorption_at_1_per_μm_eV": 5.12, "onset_above_band_gap_eV": 0.6, "onset_of_direct_absorption_at_10_per_μm_eV": 5.85, "direct_absorption_at_589_nm_per_μm": 0, "efficiency_of_an_ideal_solar_cell_0.5_μm_thick_by_direct_absorption_percent": 0.0}, "ground_state": {"method": "r²SCAN+U", "program": "dft", "energy_above_hull_meV_per_atom": 9, "magnetic_order": "antiferromagnetic"}, "notes_on_the_results": {"notes": ["Every transition is moved up by 1.08 eV, which makes the least direct gap 4.52 eV, as in HSE06. That is also its band gap.", "The transition across r²SCAN+U's least direct gap is forbidden or nearly so: its Kane energy 2|p|²/m is under 0.01 eV. The first transition at that point whose mean Kane energy is 1 eV or more lies 2.79 eV higher.", "Direct absorption that is under 1 per μm, but can still matter in a thick piece, begins at the least direct gap of 4.52 eV.", "The polarisations' onsets lie close together: their spread, from where one reaches 1 per μm to where all do, is 0.03 eV.", "Up to 12 eV, the mean ε₂, smoothed by 0.1 eV, has peaks of 0.68 at 5.9 eV, 0.55 at 6.9 eV, 0.91 at 7.9 eV and 5.2 at 11.2 eV.", "The order of its spins splits polarisations that the given structure makes alike, so the spread of the onsets is unsure, and the birefringence may owe something to that order.", "The remaining notes are on the crystal's structure and ground state.", "The spins lie 7.5 Å or more apart and hardly couple, so they would be paramagnetic at all but the lowest temperatures."]}, "run_times": {"this_property": ["HSE06 single point with band energies (30 atoms, 8 k-points, bands at 5 k-points, spin-polarised): 2.7 min on 16 vCPUs (Intel Xeon).", "r²SCAN+U single point with independent-particle optics (30 atoms, 64 k-points, 235 bands, k·p interpolation between the k-points, spin-polarised): 4.1 min on 16 vCPUs (Intel Xeon).", "r²SCAN+U single point with independent-particle optics (30 atoms, 64 k-points, 1 k-point for the optics, 65 empty bands, spin-polarised): 71 s on 16 vCPUs (Intel Xeon).", "Together these used 2.1 vCPU-hours."]}}